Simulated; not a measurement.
{"series": "Core levels after adsorption of HfCp(NMe2)3 on the bare (100) faces of cubic nitrides and carbides", "what_changes": "the compound", "about": "These values are gathered from the members' own records, and the series may have further members that aren't given here. A pair of members is compared in the methods that have both. The methods disagree on it if two put it in opposite orders, each by more than any stated margin, and it's otherwise too close to tell if one is within that margin. Signs are counted likewise. A percentage is null where the mean size is within the margin. Agreement between methods doesn't show that they're right.", "quantities": [{"quantity": "Hf 4f7/2 binding energy from the Fermi level, in eV", "methods_and_checks": ["Plane-wave PAW DFT in VASP 6.6.1, as the difference of total energies with and without a core hole, corrected on a surface for the hole's periodic images. Each functional takes the same structure, which r²SCAN+rVV10 in our DFT code relaxed, mostly from a learned potential's proposal. Each element's binding energies are tied to one measured line, so the functionals' agreement on their size shows little, and it's their changes between members that test them. The runs have a frozen core, and on our test molecules r²SCAN's 2p shifts of Al, Si, P and S were on average 6 to 7% larger than all-electron PySCF's, by up to 0.6 eV, and some metals' were off by as large a share or more. A small shift whose initial- and final-state parts nearly cancel can be off by a larger one. A member with unlike atoms of an element gives the sort that its note names. Unless the quantity names an element, that atom can be of another element from one member to the next, as the one that binds comes first. Outside metals each face has its own zero, its vacuum level, so a change of binding energy between faces includes that of their potentials, and spectra wouldn't show it as it stands. Members can differ in their site and coverage, and their own records have the known errors."], "members": [{"member": "bare TiN(100)", "note": "4f7/2 of Hf in HfCp(NMe2)3, bonded to 3 N and 5 C, and to N of the surface; its sort is unchecked against measurements", "r²SCAN": 16.46, "RPBE": 16.3, "PBEsol": 16.19}, {"member": "bare cubic TaN(100), distorted", "note": "4f7/2 of Hf in HfCp(NMe2)3, bonded to 3 N and 5 C, and to N of the surface; its own record has a doubt; its sort is unchecked against measurements. Here the slab is probably too thin or too distorted, so Ta's lines may be off by 0.8 eV, which can be most of a shift, and others are less sure.", "r²SCAN": 15.78, "RPBE": 15.63, "PBEsol": 15.51}], "agreement": {"margin": 0.1, "all methods": {"on_each_member's_sign": {"agree": 2, "disagree": 0}, "on_each_pair's_order": {"agree": 1, "disagree": 0}}, "RPBE against r²SCAN": {"on_each_member's_sign": {"agree": 2, "disagree": 0}, "on_each_pair's_order": {"agree": 1, "disagree": 0}, "mean_difference": -0.155, "mean_absolute_difference_as_percent_of_the_mean_size": 1.0, "mean_absolute_difference_in_changes_between_members_as_percent_of_their_mean_size": 1.5}, "PBEsol against r²SCAN": {"on_each_member's_sign": {"agree": 2, "disagree": 0}, "on_each_pair's_order": {"agree": 1, "disagree": 0}, "mean_difference": -0.27, "mean_absolute_difference_as_percent_of_the_mean_size": 1.7, "mean_absolute_difference_in_changes_between_members_as_percent_of_their_mean_size": 0.0}}}, {"quantity": "shift from free HfCp(NMe2)3's Hf bonded to 3 N and 5 C, in eV", "methods_and_checks": ["Plane-wave PAW DFT in VASP 6.6.1, as the difference of total energies with and without a core hole, corrected on a surface for the hole's periodic images. Each functional takes the same structure, which r²SCAN+rVV10 in our DFT code relaxed, mostly from a learned potential's proposal. Each element's binding energies are tied to one measured line, so the functionals' agreement on their size shows little, and it's their changes between members that test them. The runs have a frozen core, and on our test molecules r²SCAN's 2p shifts of Al, Si, P and S were on average 6 to 7% larger than all-electron PySCF's, by up to 0.6 eV, and some metals' were off by as large a share or more. A small shift whose initial- and final-state parts nearly cancel can be off by a larger one. A member with unlike atoms of an element gives the sort that its note names. Unless the quantity names an element, that atom can be of another element from one member to the next, as the one that binds comes first. Outside metals each face has its own zero, its vacuum level, so a change of binding energy between faces includes that of their potentials, and spectra wouldn't show it as it stands. Members can differ in their site and coverage, and their own records have the known errors."], "members": [{"member": "bare TiN(100)", "note": "4f7/2 of Hf in HfCp(NMe2)3, bonded to 3 N and 5 C, and to N of the surface; counted from free HfCp(NMe2)3's Hf bonded to 3 N and 5 C; its sort is unchecked against measurements", "r²SCAN": -1.28, "RPBE": -1.31, "PBEsol": -1.08}, {"member": "bare cubic TaN(100), distorted", "note": "4f7/2 of Hf in HfCp(NMe2)3, bonded to 3 N and 5 C, and to N of the surface; counted from free HfCp(NMe2)3's Hf bonded to 3 N and 5 C; its own record has a doubt; its sort is unchecked against measurements. Here the slab is probably too thin or too distorted, so Ta's lines may be off by 0.8 eV, which can be most of a shift, and others are less sure.", "r²SCAN": -1.39, "RPBE": -1.43, "PBEsol": -1.17}], "agreement": {"margin": 0.1, "all methods": {"on_each_member's_sign": {"agree": 2, "disagree": 0}, "on_each_pair's_order": {"agree": 0, "disagree": 0, "too_close_to_tell": 1}}, "RPBE against r²SCAN": {"on_each_member's_sign": {"agree": 2, "disagree": 0}, "on_each_pair's_order": {"agree": 1, "disagree": 0}, "mean_difference": -0.035, "mean_absolute_difference_as_percent_of_the_mean_size": 2.6, "mean_absolute_difference_in_changes_between_members_as_percent_of_their_mean_size": 9.1}, "PBEsol against r²SCAN": {"on_each_member's_sign": {"agree": 2, "disagree": 0}, "on_each_pair's_order": {"agree": 0, "disagree": 0, "too_close_to_tell": 1}, "mean_difference": 0.21, "mean_absolute_difference_as_percent_of_the_mean_size": 15.7, "mean_absolute_difference_in_changes_between_members_as_percent_of_their_mean_size": 18.2}}}, {"quantity": "N 1s binding energy from the Fermi level, in eV", "methods_and_checks": ["Plane-wave PAW DFT in VASP 6.6.1, as the difference of total energies with and without a core hole, corrected on a surface for the hole's periodic images. Each functional takes the same structure, which r²SCAN+rVV10 in our DFT code relaxed, mostly from a learned potential's proposal. Each element's binding energies are tied to one measured line, so the functionals' agreement on their size shows little, and it's their changes between members that test them. The runs have a frozen core, and on our test molecules r²SCAN's 2p shifts of Al, Si, P and S were on average 6 to 7% larger than all-electron PySCF's, by up to 0.6 eV, and some metals' were off by as large a share or more. A small shift whose initial- and final-state parts nearly cancel can be off by a larger one. A member with unlike atoms of an element gives the sort that its note names. Unless the quantity names an element, that atom can be of another element from one member to the next, as the one that binds comes first. Outside metals each face has its own zero, its vacuum level, so a change of binding energy between faces includes that of their potentials, and spectra wouldn't show it as it stands. Members can differ in their site and coverage, and their own records have the known errors."], "members": [{"member": "bare TiN(100)", "note": "1s of N in HfCp(NMe2)3, bonded to 2 C and Hf, and to Ti of the surface; the mean of 2 at 399.17 and 1 at 399.55 in r²SCAN; its own record has a doubt; its sort is unchecked against measurements. With a hole in every cell the work function is under 2 eV, so the species probably draws too many electrons.", "r²SCAN": 399.3, "RPBE": 399.23, "PBEsol": 399.32}, {"member": "bare cubic TaN(100), distorted", "note": "1s of N in HfCp(NMe2)3, bonded to 2 C and Hf, and to Ta of the surface; its own record has a doubt; its sort is unchecked against measurements. Here the slab is probably too thin or too distorted, so Ta's lines may be off by 0.8 eV, which can be most of a shift, and others are less sure.", "r²SCAN": 399.02, "RPBE": 398.99, "PBEsol": 399.09}], "agreement": {"margin": 0.1, "all methods": {"on_each_member's_sign": {"agree": 2, "disagree": 0}, "on_each_pair's_order": {"agree": 1, "disagree": 0}}, "RPBE against r²SCAN": {"on_each_member's_sign": {"agree": 2, "disagree": 0}, "on_each_pair's_order": {"agree": 1, "disagree": 0}, "mean_difference": -0.05, "mean_absolute_difference_as_percent_of_the_mean_size": 0.0, "mean_absolute_difference_in_changes_between_members_as_percent_of_their_mean_size": 14.3}, "PBEsol against r²SCAN": {"on_each_member's_sign": {"agree": 2, "disagree": 0}, "on_each_pair's_order": {"agree": 1, "disagree": 0}, "mean_difference": 0.045, "mean_absolute_difference_as_percent_of_the_mean_size": 0.0, "mean_absolute_difference_in_changes_between_members_as_percent_of_their_mean_size": 17.9}}}, {"quantity": "shift from free HfCp(NMe2)3's N bonded to 2 C and Hf, in eV", "methods_and_checks": ["Plane-wave PAW DFT in VASP 6.6.1, as the difference of total energies with and without a core hole, corrected on a surface for the hole's periodic images. Each functional takes the same structure, which r²SCAN+rVV10 in our DFT code relaxed, mostly from a learned potential's proposal. Each element's binding energies are tied to one measured line, so the functionals' agreement on their size shows little, and it's their changes between members that test them. The runs have a frozen core, and on our test molecules r²SCAN's 2p shifts of Al, Si, P and S were on average 6 to 7% larger than all-electron PySCF's, by up to 0.6 eV, and some metals' were off by as large a share or more. A small shift whose initial- and final-state parts nearly cancel can be off by a larger one. A member with unlike atoms of an element gives the sort that its note names. Unless the quantity names an element, that atom can be of another element from one member to the next, as the one that binds comes first. Outside metals each face has its own zero, its vacuum level, so a change of binding energy between faces includes that of their potentials, and spectra wouldn't show it as it stands. Members can differ in their site and coverage, and their own records have the known errors."], "members": [{"member": "bare TiN(100)", "note": "1s of N in HfCp(NMe2)3, bonded to 2 C and Hf, and to Ti of the surface; the mean of 2 at -1.00 and 1 at -0.62 in r²SCAN; counted from free HfCp(NMe2)3's N bonded to 2 C and Hf (the mean of 3 such atoms, at 402.88 eV in r²SCAN, which lie from 402.71 to 402.98); its own record has a doubt; its sort is unchecked against measurements. With a hole in every cell the work function is under 2 eV, so the species probably draws too many electrons.", "r²SCAN": -0.87, "RPBE": -0.97, "PBEsol": -0.86}, {"member": "bare cubic TaN(100), distorted", "note": "1s of N in HfCp(NMe2)3, bonded to 2 C and Hf, and to Ta of the surface; counted from free HfCp(NMe2)3's N bonded to 2 C and Hf (the mean of 3 such atoms, at 402.88 eV in r²SCAN, which lie from 402.71 to 402.98); its own record has a doubt; its sort is unchecked against measurements. Here the slab is probably too thin or too distorted, so Ta's lines may be off by 0.8 eV, which can be most of a shift, and others are less sure.", "r²SCAN": -0.58, "RPBE": -0.66, "PBEsol": -0.5}], "agreement": {"margin": 0.1, "all methods": {"on_each_member's_sign": {"agree": 2, "disagree": 0}, "on_each_pair's_order": {"agree": 1, "disagree": 0}}, "RPBE against r²SCAN": {"on_each_member's_sign": {"agree": 2, "disagree": 0}, "on_each_pair's_order": {"agree": 1, "disagree": 0}, "mean_difference": -0.09, "mean_absolute_difference_as_percent_of_the_mean_size": 12.4, "mean_absolute_difference_in_changes_between_members_as_percent_of_their_mean_size": 6.9}, "PBEsol against r²SCAN": {"on_each_member's_sign": {"agree": 2, "disagree": 0}, "on_each_pair's_order": {"agree": 1, "disagree": 0}, "mean_difference": 0.045, "mean_absolute_difference_as_percent_of_the_mean_size": 6.2, "mean_absolute_difference_in_changes_between_members_as_percent_of_their_mean_size": 24.1}}}, {"quantity": "C 1s binding energy from the Fermi level, in eV", "methods_and_checks": ["Plane-wave PAW DFT in VASP 6.6.1, as the difference of total energies with and without a core hole, corrected on a surface for the hole's periodic images. Each functional takes the same structure, which r²SCAN+rVV10 in our DFT code relaxed, mostly from a learned potential's proposal. Each element's binding energies are tied to one measured line, so the functionals' agreement on their size shows little, and it's their changes between members that test them. The runs have a frozen core, and on our test molecules r²SCAN's 2p shifts of Al, Si, P and S were on average 6 to 7% larger than all-electron PySCF's, by up to 0.6 eV, and some metals' were off by as large a share or more. A small shift whose initial- and final-state parts nearly cancel can be off by a larger one. A member with unlike atoms of an element gives the sort that its note names. Unless the quantity names an element, that atom can be of another element from one member to the next, as the one that binds comes first. Outside metals each face has its own zero, its vacuum level, so a change of binding energy between faces includes that of their potentials, and spectra wouldn't show it as it stands. Members can differ in their site and coverage, and their own records have the known errors."], "members": [{"member": "bare TiN(100)", "note": "1s of C in HfCp(NMe2)3, bonded to 3 H and N; its own record has a doubt; its sort is unchecked against measurements. With a hole in every cell the work function is under 2 eV, so the species probably draws too many electrons.", "r²SCAN": 286.35, "RPBE": 286.24, "PBEsol": 286.15}, {"member": "bare cubic TaN(100), distorted", "note": "1s of C in HfCp(NMe2)3, bonded to 3 H and N; its own record has a doubt; its sort is unchecked against measurements. Here the slab is probably too thin or too distorted, so Ta's lines may be off by 0.8 eV, which can be most of a shift, and others are less sure.", "r²SCAN": 286.19, "RPBE": 286.08, "PBEsol": 285.98}], "agreement": {"margin": 0.1, "all methods": {"on_each_member's_sign": {"agree": 2, "disagree": 0}, "on_each_pair's_order": {"agree": 1, "disagree": 0}}, "RPBE against r²SCAN": {"on_each_member's_sign": {"agree": 2, "disagree": 0}, "on_each_pair's_order": {"agree": 1, "disagree": 0}, "mean_difference": -0.11, "mean_absolute_difference_as_percent_of_the_mean_size": 0.0, "mean_absolute_difference_in_changes_between_members_as_percent_of_their_mean_size": 0.0}, "PBEsol against r²SCAN": {"on_each_member's_sign": {"agree": 2, "disagree": 0}, "on_each_pair's_order": {"agree": 1, "disagree": 0}, "mean_difference": -0.205, "mean_absolute_difference_as_percent_of_the_mean_size": 0.1, "mean_absolute_difference_in_changes_between_members_as_percent_of_their_mean_size": 6.2}}}, {"quantity": "shift from free HfCp(NMe2)3's C bonded to 3 H and N, in eV", "methods_and_checks": ["Plane-wave PAW DFT in VASP 6.6.1, as the difference of total energies with and without a core hole, corrected on a surface for the hole's periodic images. Each functional takes the same structure, which r²SCAN+rVV10 in our DFT code relaxed, mostly from a learned potential's proposal. Each element's binding energies are tied to one measured line, so the functionals' agreement on their size shows little, and it's their changes between members that test them. The runs have a frozen core, and on our test molecules r²SCAN's 2p shifts of Al, Si, P and S were on average 6 to 7% larger than all-electron PySCF's, by up to 0.6 eV, and some metals' were off by as large a share or more. A small shift whose initial- and final-state parts nearly cancel can be off by a larger one. A member with unlike atoms of an element gives the sort that its note names. Unless the quantity names an element, that atom can be of another element from one member to the next, as the one that binds comes first. Outside metals each face has its own zero, its vacuum level, so a change of binding energy between faces includes that of their potentials, and spectra wouldn't show it as it stands. Members can differ in their site and coverage, and their own records have the known errors."], "members": [{"member": "bare TiN(100)", "note": "1s of C in HfCp(NMe2)3, bonded to 3 H and N; counted from free HfCp(NMe2)3's C bonded to 3 H and N; its own record has a doubt; its sort is unchecked against measurements. With a hole in every cell the work function is under 2 eV, so the species probably draws too many electrons.", "r²SCAN": -1.69, "RPBE": -1.8, "PBEsol": -1.68}, {"member": "bare cubic TaN(100), distorted", "note": "1s of C in HfCp(NMe2)3, bonded to 3 H and N; counted from free HfCp(NMe2)3's C bonded to 3 H and N; its own record has a doubt; its sort is unchecked against measurements. Here the slab is probably too thin or too distorted, so Ta's lines may be off by 0.8 eV, which can be most of a shift, and others are less sure.", "r²SCAN": -1.29, "RPBE": -1.41, "PBEsol": -1.26}], "agreement": {"margin": 0.1, "all methods": {"on_each_member's_sign": {"agree": 2, "disagree": 0}, "on_each_pair's_order": {"agree": 1, "disagree": 0}}, "RPBE against r²SCAN": {"on_each_member's_sign": {"agree": 2, "disagree": 0}, "on_each_pair's_order": {"agree": 1, "disagree": 0}, "mean_difference": -0.115, "mean_absolute_difference_as_percent_of_the_mean_size": 7.7, "mean_absolute_difference_in_changes_between_members_as_percent_of_their_mean_size": 2.5}, "PBEsol against r²SCAN": {"on_each_member's_sign": {"agree": 2, "disagree": 0}, "on_each_pair's_order": {"agree": 1, "disagree": 0}, "mean_difference": 0.02, "mean_absolute_difference_as_percent_of_the_mean_size": 1.3, "mean_absolute_difference_in_changes_between_members_as_percent_of_their_mean_size": 5.0}}}, {"quantity": "shift from free HfCp(NMe2)3's C bonded to H, 2 C and Hf, in eV", "methods_and_checks": ["Plane-wave PAW DFT in VASP 6.6.1, as the difference of total energies with and without a core hole, corrected on a surface for the hole's periodic images. Each functional takes the same structure, which r²SCAN+rVV10 in our DFT code relaxed, mostly from a learned potential's proposal. Each element's binding energies are tied to one measured line, so the functionals' agreement on their size shows little, and it's their changes between members that test them. The runs have a frozen core, and on our test molecules r²SCAN's 2p shifts of Al, Si, P and S were on average 6 to 7% larger than all-electron PySCF's, by up to 0.6 eV, and some metals' were off by as large a share or more. A small shift whose initial- and final-state parts nearly cancel can be off by a larger one. A member with unlike atoms of an element gives the sort that its note names. Unless the quantity names an element, that atom can be of another element from one member to the next, as the one that binds comes first. Outside metals each face has its own zero, its vacuum level, so a change of binding energy between faces includes that of their potentials, and spectra wouldn't show it as it stands. Members can differ in their site and coverage, and their own records have the known errors."], "members": [{"member": "bare TiN(100)", "note": "1s of C in HfCp(NMe2)3, bonded to H, 2 C and Hf; counted from free HfCp(NMe2)3's C bonded to H, 2 C and Hf; its own record has a doubt; its sort is unchecked against measurements. With a hole in every cell the work function is under 2 eV, so the species probably draws too many electrons.", "r²SCAN": -1.67, "RPBE": -1.77, "PBEsol": -1.59}, {"member": "bare cubic TaN(100), distorted", "note": "1s of C in HfCp(NMe2)3, bonded to H, 2 C and Hf; counted from free HfCp(NMe2)3's C bonded to H, 2 C and Hf; its own record has a doubt; its sort is unchecked against measurements. Here the slab is probably too thin or too distorted, so Ta's lines may be off by 0.8 eV, which can be most of a shift, and others are less sure. With a hole in every cell the work function is under 2 eV, so the species probably draws too many electrons.", "r²SCAN": -1.42, "RPBE": -1.52, "PBEsol": -1.32}], "agreement": {"margin": 0.1, "all methods": {"on_each_member's_sign": {"agree": 2, "disagree": 0}, "on_each_pair's_order": {"agree": 1, "disagree": 0}}, "RPBE against r²SCAN": {"on_each_member's_sign": {"agree": 2, "disagree": 0}, "on_each_pair's_order": {"agree": 1, "disagree": 0}, "mean_difference": -0.1, "mean_absolute_difference_as_percent_of_the_mean_size": 6.5, "mean_absolute_difference_in_changes_between_members_as_percent_of_their_mean_size": 0.0}, "PBEsol against r²SCAN": {"on_each_member's_sign": {"agree": 2, "disagree": 0}, "on_each_pair's_order": {"agree": 1, "disagree": 0}, "mean_difference": 0.09, "mean_absolute_difference_as_percent_of_the_mean_size": 5.8, "mean_absolute_difference_in_changes_between_members_as_percent_of_their_mean_size": 8.0}}}, {"quantity": "shift from the substrate's own line, of a surface atom that the species has changed, in eV", "methods_and_checks": ["Plane-wave PAW DFT in VASP 6.6.1, as the difference of total energies with and without a core hole, corrected on a surface for the hole's periodic images. Each functional takes the same structure, which r²SCAN+rVV10 in our DFT code relaxed, mostly from a learned potential's proposal. Each element's binding energies are tied to one measured line, so the functionals' agreement on their size shows little, and it's their changes between members that test them. The runs have a frozen core, and on our test molecules r²SCAN's 2p shifts of Al, Si, P and S were on average 6 to 7% larger than all-electron PySCF's, by up to 0.6 eV, and some metals' were off by as large a share or more. A small shift whose initial- and final-state parts nearly cancel can be off by a larger one. A member with unlike atoms of an element gives the sort that its note names. Unless the quantity names an element, that atom can be of another element from one member to the next, as the one that binds comes first. Outside metals each face has its own zero, its vacuum level, so a change of binding energy between faces includes that of their potentials, and spectra wouldn't show it as it stands. Members can differ in their site and coverage, and their own records have the known errors."], "members": [{"member": "bare TiN(100)", "note": "2p3/2 of surface Ti bonded to 5 N, and to N of the species; its sort is unchecked against measurements", "r²SCAN": 0.18, "RPBE": 0.14, "PBEsol": 0.13}, {"member": "bare cubic TaN(100), distorted", "note": "4f7/2 of surface Ta bonded to 5 N, and to N of the species; its own record has a doubt; its sort is unchecked against measurements. Here the slab is probably too thin or too distorted, so Ta's lines may be off by 0.8 eV, which can be most of a shift, and others are less sure.", "r²SCAN": -0.19, "RPBE": -0.23, "PBEsol": -0.24}], "agreement": {"margin": 0.1, "all methods": {"on_each_member's_sign": {"agree": 2, "disagree": 0}, "on_each_pair's_order": {"agree": 1, "disagree": 0}}, "RPBE against r²SCAN": {"on_each_member's_sign": {"agree": 2, "disagree": 0}, "on_each_pair's_order": {"agree": 1, "disagree": 0}, "mean_difference": -0.04, "mean_absolute_difference_as_percent_of_the_mean_size": 21.6, "mean_absolute_difference_in_changes_between_members_as_percent_of_their_mean_size": 0.0}, "PBEsol against r²SCAN": {"on_each_member's_sign": {"agree": 2, "disagree": 0}, "on_each_pair's_order": {"agree": 1, "disagree": 0}, "mean_difference": -0.05, "mean_absolute_difference_as_percent_of_the_mean_size": 27.0, "mean_absolute_difference_in_changes_between_members_as_percent_of_their_mean_size": 0.0}}}]}